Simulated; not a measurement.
{"material": "amorphous Ta₀.₆P₀.₄O₂.₅ on GaN", "family": "amorphous insulators on GaN and silicon carbide", "design": {"channel": "GaN", "host": "Ta", "guest": "P", "share": 0.4, "nitrogen": 0}, "what": "one cell of amorphous Ta₀.₆P₀.₄O₂.₅", "formula": "Ta18O75P12", "method": "Quenched from the melt with the learned potential PET-MAD, which also gave the vibrations, and relaxed with its cell in r²SCAN (our DFT code). The gap with vibrations is from one snapshot, so its difference from the gap at rest is noisy. A gap is at Γ. It passes over one filled level for every 20 anions, and up to as many empty ones that are spread over fewer than ten atoms. The optical permittivity is from r²SCAN in VASP.", "check_against_measurements": {"summary": "Barriers for holes were compared with 18 photoemission values from three groups, mostly of simple oxides on GaN. A change of insulator within one group's values was 0.63 eV off, against 1.03 eV for predicting no change, but among the metal oxides alone it was hardly better than predicting no change. Barriers for electrons failed the same check (1.6 eV off, no better than no change), and oxynitrides, the interface's own dipole and the other properties are unchecked.", "properties": {"barrier for holes": {"bar": "missed, with an error in a change of 0.63 eV, where 0.5 was allowed and predicting no change gives 1.03", "least_change_taken_as_resolved": "0.65 eV"}}, "failed": {"barrier for electrons": "an error in a change of 1.63 eV, against a bar of 0.50 and 1.60 for predicting no change"}}, "known_limit": "Against 12 measured cases on GaN and SiC, ten of this method's conduction edges were within about 0.8 eV, as often high as low. MgO's was about 3 eV too low, and that of an oxide of Al and Ti 1.5 eV too high. So a change in the barrier for electrons between insulators was no better than predicting none.", "caveats": ["By our own rule, a cell is partly crystallised if its cations' strongest Bragg peak is over half a perfect crystal's. Glassy ones have 0.15 to 0.4 of it, and some lie between.", "The hybrid's gaps of these glasses can miss those of real films by about 2 eV either way. Silica's is 9.9 eV against a measured 8.9 (Afanas'ev and Stesmans, 2000), and MgO's barriers on GaN are 2.3 eV for holes and 0.1 for electrons, against a measured 1.2 and 2.8 (Supardan and colleagues, 2019)."], "quench_ps": 14.1, "partly_crystallised": false, "density_g_cm3": 4.613, "optical_permittivity_zz": 2.85, "gap_ev": {"r2scan": 3.829, "hse06": 4.954, "dielectric_dependent_pbe0": 6.705, "dielectric_dependent_pbe0_with_vibrations": 6.628}, "cations": {"P": {"anions_around": 4.0, "median_bond_angstrom": 1.54}, "Ta": {"anions_around": 5.667, "median_bond_angstrom": 1.967}}, "largest_force_left_ev_angstrom": 0.046, "structure_from_learned_potential": {"lattice_angstrom": [[12.215, 0.0, 0.0], [0.0, 12.215, 0.0], [0.0, 0.0, 12.215]], "sites_fractional": [["O", 0.6845, 0.0266, 0.9297], ["P", 0.9472, 0.3129, 0.3786], ["Ta", 0.0048, 0.8647, 0.799], ["O", 0.8041, 0.5198, 0.3145], ["P", 0.5789, 0.7367, 0.4677], ["O", 0.2939, 0.7967, 0.5473], ["O", 0.5119, 0.8506, 0.9828], ["P", 0.5721, 0.5234, 0.6039], ["O", 0.39, 0.5991, 0.0501], ["O", 0.1507, 0.5325, 0.3797], ["Ta", 0.9032, 0.058, 0.306], ["O", 0.2088, 0.0721, 0.6953], ["O", 0.9035, 0.8944, 0.2737], ["Ta", 0.3567, 0.0906, 0.7624], ["O", 0.6447, 0.71, 0.3637], ["O", 0.6599, 0.3006, 0.3864], ["O", 0.8151, 0.1835, 0.0189], ["O", 0.8778, 0.3651, 0.096], ["O", 0.2456, 0.2241, 0.5111], ["Ta", 0.9087, 0.493, 0.1828], ["O", 0.4023, 0.2051, 0.6694], ["O", 0.1221, 0.881, 0.2004], ["Ta", 0.1464, 0.1365, 0.4281], ["O", 0.4826, 0.0545, 0.8505], ["O", 0.5422, 0.6244, 0.5306], ["O", 0.3345, 0.3857, 0.0568], ["O", 0.8833, 0.331, 0.8945], ["O", 0.0967, 0.8906, 0.9269], ["O", 0.2195, 0.2232, 0.0866], ["O", 0.6085, 0.9973, 0.1369], ["O", 0.9861, 0.6265, 0.2483], ["Ta", 0.4094, 0.478, 0.147], ["O", 0.3273, 0.5285, 0.2696], ["Ta", 0.296, 0.106, 0.1542], ["O", 0.0488, 0.2698, 0.4349], ["O", 0.88, 0.9591, 0.8048], ["O", 0.6996, 0.3567, 0.99], ["O", 0.4922, 0.3711, 0.2293], ["Ta", 0.9837, 0.8973, 0.147], ["O", 0.6882, 0.4884, 0.5662], ["Ta", 0.3625, 0.3142, 0.5606], ["O", 0.4181, 0.0747, 0.0573], ["O", 0.4581, 0.768, 0.4218], ["O", 0.2045, 0.0003, 0.4824], ["O", 0.3155, 0.9589, 0.216], ["O", 0.9587, 0.1426, 0.8737], ["Ta", 0.837, 0.0489, 0.9283], ["P", 0.5005, 0.5437, 0.8318], ["O", 0.4174, 0.7638, 0.1669], ["O", 0.028, 0.5427, 0.0807], ["Ta", 0.7191, 0.4316, 0.4197], ["P", 0.8085, 0.3102, 0.0008], ["O", 0.2714, 0.7736, 0.3448], ["O", 0.9922, 0.7481, 0.0871], ["Ta", 0.2721, 0.8164, 0.1883], ["O", 0.3287, 0.6142, 0.4578], ["O", 0.537, 0.6417, 0.9032], ["Ta", 0.5175, 0.2429, 0.3109], ["O", 0.8842, 0.2167, 0.3245], ["O", 0.2811, 0.9623, 0.8641], ["Ta", 0.6734, 0.6079, 0.2332], ["O", 0.6086, 0.5092, 0.3443], ["O", 0.1889, 0.5834, 0.7258], ["O", 0.9532, 0.735, 0.809], ["O", 0.5821, 0.5634, 0.7239], ["Ta", 0.2326, 0.9402, 0.6194], ["P", 0.9859, 0.2645, 0.8458], ["O", 0.9788, 0.3922, 0.2869], ["O", 0.3869, 0.1889, 0.2457], ["P", 0.2712, 0.5032, 0.7567], ["O", 0.3785, 0.9638, 0.6674], ["O", 0.4931, 0.4324, 0.5877], ["Ta", 0.5101, 0.7047, 0.0552], ["P", 0.6345, 0.074, 0.2318], ["O", 0.2976, 0.4119, 0.6704], ["P", 0.0533, 0.6514, 0.1439], ["P", 0.2683, 0.5179, 0.3856], ["Ta", 0.5362, 0.9998, 0.9852], ["O", 0.4623, 0.2565, 0.4547], ["O", 0.2657, 0.8364, 0.0253], ["O", 0.7478, 0.0435, 0.2787], ["O", 0.1058, 0.8699, 0.6795], ["P", 0.2137, 0.9326, 0.9622], ["O", 0.2532, 0.4377, 0.8642], ["O", 0.3006, 0.2022, 0.8713], ["Ta", 0.2361, 0.3063, 0.9553], ["O", 0.5535, 0.0761, 0.328], ["O", 0.1737, 0.6767, 0.1575], ["O", 0.8672, 0.3698, 0.4565], ["O", 0.6305, 0.1944, 0.194], ["P", 0.3342, 0.7406, 0.4462], ["O", 0.3173, 0.4176, 0.4398], ["O", 0.1924, 0.0263, 0.0406], ["O", 0.639, 0.7333, 0.1411], ["O", 0.9836, 0.0614, 0.1811], ["O", 0.6247, 0.8167, 0.5421], ["O", 0.7871, 0.5731, 0.1286], ["O", 0.0058, 0.2872, 0.7308], ["O", 0.5062, 0.4336, 0.8762], ["O", 0.3861, 0.5715, 0.7765], ["O", 0.5581, 0.5539, 0.1402], ["O", 0.8897, 0.9483, 0.0264], ["O", 0.002, 0.0583, 0.4223], ["O", 0.1883, 0.1288, 0.2884], ["O", 0.0828, 0.2971, 0.9252]]}, "structure_after_r2scan": {"lattice_angstrom": [[12.38, 0.132, 0.231], [0.132, 12.691, -0.346], [0.231, -0.346, 11.078]], "sites_fractional": [["O", 0.6904, 0.0275, 0.9406], ["P", 0.9505, 0.3187, 0.3591], ["Ta", 0.9845, 0.8921, 0.8009], ["O", 0.7973, 0.5051, 0.3008], ["P", 0.5729, 0.7282, 0.5061], ["O", 0.3056, 0.8068, 0.5887], ["O", 0.523, 0.8427, 0.9856], ["P", 0.5594, 0.5099, 0.6217], ["O", 0.3782, 0.6164, 0.0809], ["O", 0.1519, 0.5504, 0.3612], ["Ta", 0.9043, 0.0684, 0.2974], ["O", 0.2484, 0.0844, 0.761], ["O", 0.8939, 0.914, 0.2551], ["Ta", 0.3991, 0.1161, 0.7541], ["O", 0.6526, 0.6963, 0.4011], ["O", 0.6616, 0.297, 0.3495], ["O", 0.8127, 0.2121, 0.9456], ["O", 0.8943, 0.3799, 0.0267], ["O", 0.2472, 0.2294, 0.5304], ["Ta", 0.906, 0.4951, 0.1537], ["O", 0.4367, 0.2282, 0.6589], ["O", 0.1121, 0.8842, 0.1983], ["Ta", 0.1284, 0.1479, 0.4726], ["O", 0.4968, 0.0502, 0.8541], ["O", 0.5615, 0.6286, 0.5941], ["O", 0.3006, 0.3882, 0.0992], ["O", 0.9411, 0.302, 0.8107], ["O", 0.0938, 0.8852, 0.9416], ["O", 0.2025, 0.2047, 0.0859], ["O", 0.6191, 0.9713, 0.1588], ["O", 0.9643, 0.6247, 0.2483], ["Ta", 0.4081, 0.4819, 0.1385], ["O", 0.353, 0.5229, 0.3021], ["Ta", 0.2804, 0.0964, 0.1676], ["O", 0.0487, 0.2838, 0.4245], ["O", 0.8585, 0.9842, 0.755], ["O", 0.7572, 0.3876, 0.8608], ["O", 0.5066, 0.3686, 0.1846], ["Ta", 0.9872, 0.9023, 0.1199], ["O", 0.6678, 0.457, 0.5789], ["Ta", 0.356, 0.3256, 0.5618], ["O", 0.4208, 0.0427, 0.0811], ["O", 0.4555, 0.7265, 0.4442], ["O", 0.1915, 0.0213, 0.5269], ["O", 0.2906, 0.9568, 0.2376], ["O", 0.9906, 0.1153, 0.8542], ["Ta", 0.8301, 0.0606, 0.8997], ["P", 0.4778, 0.5388, 0.87], ["O", 0.4137, 0.7887, 0.1934], ["O", 0.0295, 0.5547, 0.0598], ["Ta", 0.7142, 0.4181, 0.4111], ["P", 0.8433, 0.3264, 0.9107], ["O", 0.2704, 0.7693, 0.3721], ["O", 0.9818, 0.7493, 0.0845], ["Ta", 0.2583, 0.8166, 0.2065], ["O", 0.3003, 0.6183, 0.5011], ["O", 0.5251, 0.6425, 0.9144], ["Ta", 0.5133, 0.2509, 0.2761], ["O", 0.8969, 0.2232, 0.2947], ["O", 0.274, 0.8922, 0.826], ["Ta", 0.673, 0.6049, 0.2406], ["O", 0.606, 0.5064, 0.3525], ["O", 0.1789, 0.5678, 0.7375], ["O", 0.942, 0.7662, 0.7763], ["O", 0.5612, 0.5025, 0.7618], ["Ta", 0.2494, 0.9545, 0.6596], ["P", 0.0325, 0.211, 0.7904], ["O", 0.9771, 0.3945, 0.259], ["O", 0.3789, 0.1955, 0.2277], ["P", 0.2534, 0.4952, 0.7896], ["O", 0.3986, 0.0005, 0.6374], ["O", 0.4624, 0.4577, 0.5758], ["Ta", 0.507, 0.7155, 0.0821], ["P", 0.6345, 0.0716, 0.2384], ["O", 0.2957, 0.3962, 0.7108], ["P", 0.0408, 0.6573, 0.144], ["P", 0.2591, 0.526, 0.4017], ["Ta", 0.5419, 0.9865, 0.9999], ["O", 0.4544, 0.2945, 0.4287], ["O", 0.2675, 0.8192, 0.0268], ["O", 0.7475, 0.0698, 0.2916], ["O", 0.1006, 0.9096, 0.6922], ["P", 0.219, 0.9041, 0.9503], ["O", 0.2226, 0.4479, 0.9101], ["O", 0.3556, 0.2295, 0.8932], ["Ta", 0.242, 0.2997, 0.9685], ["O", 0.5504, 0.0983, 0.3397], ["O", 0.1552, 0.6869, 0.1718], ["O", 0.8635, 0.3692, 0.4488], ["O", 0.6197, 0.1661, 0.1557], ["P", 0.3307, 0.7336, 0.4799], ["O", 0.273, 0.4272, 0.4711], ["O", 0.2253, 0.0122, 0.0161], ["O", 0.6366, 0.7364, 0.1679], ["O", 0.989, 0.0606, 0.1555], ["O", 0.5903, 0.8228, 0.5809], ["O", 0.7824, 0.5714, 0.1086], ["O", 0.0558, 0.1896, 0.6567], ["O", 0.4724, 0.4519, 0.9561], ["O", 0.3676, 0.5601, 0.8124], ["O", 0.5545, 0.567, 0.1469], ["O", 0.9028, 0.9487, 0.9741], ["O", 0.9887, 0.0749, 0.4308], ["O", 0.1855, 0.1263, 0.3151], ["O", 0.1277, 0.2582, 0.8583]]}, "run_times": ["r²SCAN and HSE06 on the channel's crystal in our DFT code (4 atoms): 11 s on 16 vCPUs (Intel Xeon).", "melt, quench and vibrations of the glass with PET-MAD, 6 runs (105 atoms): 2,458 to 2,575 s each on 4 vCPUs (AMD EPYC).", "r²SCAN relaxation of the glass in our DFT code, 6 runs (105 atoms): 384 to 1,016 s each on 16 vCPUs (AMD EPYC, Intel Xeon).", "levels of the glass in our DFT code, once with HSE06 and twice with dielectric-dependent PBE0, 6 runs (105 atoms): 274 to 601 s each on 16 vCPUs (AMD EPYC, Intel Xeon).", "melt and quench of the insulator on the channel with PET-MAD, 10 runs (282 atoms): 1,013 to 1,696 s each on 16 vCPUs (AMD EPYC, Intel Xeon).", "r²SCAN relaxation of the stack in our DFT code, 10 runs (372 atoms): 425 to 1,345 s each on 16 vCPUs (AMD EPYC, Intel Xeon)."]}